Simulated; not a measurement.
{"formula": "Sr4MgFe3O12", "space_group": "Im-3m", "property": "magnetic ordering temperature, exchange couplings and magnons", "method": {"name": "r²SCAN linear response, with a classical Monte Carlo", "program": "The DFT code and UppASD 6.0.2"}, "notes": ["The spins are turned slightly, with all the electrons free to relax, and the energy is mapped on E = −Σ J e·e over pairs of unit vectors, so a positive J favours parallel spins.", "The response leaves out the U with which the crystal was relaxed.", "The Curie–Weiss temperature is much rougher than an ordering temperature, and can have the wrong sign where couplings compete.", "A coupling's neighbours are the number of such pairs that an atom of its first site has, on average.", "An element's sites are numbered as they come in the structure.", "The remaining notes are on the crystal's structure and ground state.", "r²SCAN+U can choose the wrong magnetic order, or give one to a crystal that really has none."], "caution": "Some of these results are doubtful; see the notes after them.", "values": {"curie_temperature_K": 424, "mean_field_temperature_K": 612, "curie_weiss_temperature_K": 612, "model_keeps_the_order": true, "magnon_bandwidth_meV": 172, "spin_wave_stiffness_meV_Å2": 366, "exchange_stiffness_pJ_per_m": 6.7, "mean_spins_with_what_they_induce_μB": {"Fe": 3.5}, "chief_couplings": [{"pair": "Fe–Fe", "distance_Å": 3.86, "neighbours": 4, "J_meV": 36.3}, {"pair": "Fe–Fe", "distance_Å": 5.45, "neighbours": 8, "J_meV": -2.7}, {"pair": "Fe–Fe", "distance_Å": 7.71, "neighbours": 4, "J_meV": 7.6}, {"pair": "Fe–Fe", "distance_Å": 7.71, "neighbours": 2, "J_meV": 0.1}]}, "structure": {"cell": {"a": 7.712}, "sites": [["Sr", "8c", 0.25, 0.25, 0.25], ["Mg", "2a", 0, 0, 0], ["Fe", "6b", 0, 0.5, 0.5], ["O", "12d", 0.25, 0, 0.5], ["O", "12e", 0.2645, 0, 0]], "relaxed_in": "r²SCAN+U (U = 2.5 eV on Fe)", "starting_structure": "a calculated one from the Alexandria database"}, "ground_state": {"method": "r²SCAN+U", "program": "dft", "energy_above_hull_meV_per_atom": 25, "magnetic_order": "ferromagnetic"}, "notes_on_the_results": {"notes": ["An oxide or a halide without a gap is often a false metal, whose couplings can be far from the real crystal's.", "In this calculation it is a metal. The moments on O1 (0.12 μB) and O2 (0.17 μB) count as induced, and not as spins. Induced moments are by Hirshfeld's partitioning.", "All of one atom's couplings add up to: Fe +158 meV. The model fades them out between 12 and 24 Å, and each sum is of the faded ones, though the chief couplings are given whole.", "In the model this order is stable against every small turn, so no spiral, canting or other order lies lower.", "The magnons are from linear spin-wave theory without anisotropy. The higher magnons would be broadened by the electrons' spin flips.", "The response is on a k-mesh of 512 points, with a smearing of 0.1 eV.", "A metal's distant couplings converge slowly. In our test on 142 metals of up to 16 atoms, by the force theorem, a k-mesh 1.5 times as fine, with the couplings faded out by 36 Å, changed the mean-field temperature by a median 1%. It changed those stiffnesses and magnon speeds that we would give as values by a median 3%, and one in ten by over 14%, and it reversed the order's stability against small turns in 9 of the metals.", "The remaining notes are on the crystal's structure and ground state.", "The crystal comes out as a metal with its U, which suits insulators: a U favours moments, and an order of charges or orbitals that would open a gap can be missed."]}, "run_times": {"this_property": ["r²SCAN single point (20 atoms, 4×4×4 k-mesh, spin-polarised, light settings): 18 s on 4 vCPUs (AMD EPYC).", "r²SCAN single point with exchange couplings (20 atoms, 8×8×8 k-mesh, spin-polarised): 16 min on 4 vCPUs (Intel Xeon).", "UppASD, classical Heisenberg Monte Carlo temperature scan with the model's ground state and spin waves (3 spins and 1,149 couplings per cell, supercells of some thousands of spins): 3.0 min on 2 vCPUs (AMD EPYC).", "Together these used 70 vCPU-minutes."]}}